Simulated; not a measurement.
{"formula": "AgGaCr4S8", "space_group": "F-43m", "property": "surface energy and band edges", "of": {"face": "(2 1 0)", "terminations": ["Ga, with Cr2S3 at 0.54 Å beneath it as cut", "Cr2S3, with S at 0.21 Å beneath it as cut"]}, "method": {"name": "r²SCAN on a slab", "program": "dft"}, "notes": ["The cut breaks 10.5 Cr–S (2.35 to 2.48 Å), 1.8 Ag–S (2.43 Å) and 1.8 Ga–S (2.32 Å) bonds per nm², for the two new faces together.", "The slab's two sides differ, so its energy and stress are their means, and any pair of numbers is in the order of the terminations.", "The slab is bare and stoichiometric. A learned potential (PET-OMat) chose its cut.", "The remaining notes are on the crystal's structure and ground state.", "r²SCAN can choose the wrong magnetic order, or give one to a crystal that really has none."], "caution": "Some of these results are doubtful; see the notes after them.", "structure": {"cell": {"a": 10.099}, "sites": [["Ag", "4a", 0, 0, 0], ["Ga", "4c", 0.25, 0.25, 0.25], ["Cr", "16e", 0.6283, 0.6283, 0.6283], ["S", "16e", 0.3829, 0.3829, 0.3829], ["S", "16e", 0.8608, 0.8608, 0.8608]], "relaxed_in": "r²SCAN", "starting_structure": "a calculated one, made by putting other elements into a structure from the Materials Project or the Crystallography Open Database and relaxing it with the learned potential PET-OMat", "slab": {"atoms": 140, "thickness_A": 22.6, "surface_cell": {"a": 10.11, "b": 12.35, "gamma": 65.8}}}, "values": {"mean_surface_energy_J_per_m2": null, "ionisation_energy_eV": null, "electron_affinity_eV": null}, "ground_state": {"method": "r²SCAN", "program": "dft", "energy_above_hull_meV_per_atom": 0, "magnetic_order": "antiferromagnetic"}, "notes_on_the_results": {"notes": ["As cut, the slab has an electric field inside, from a polar cut or from charge that passes between its sides, and it wasn't relaxed. Another termination of this face needn't have one. Such a field tilts a slab's levels, and makes its energy depend on its thickness. So its figures are unreliable, and none is given as a value.", "The remaining notes are on the crystal's structure and ground state.", "In its magnetic order, a distortion strains the crystal by up to 0.2%, which is averaged out in the structure that is given.", "Without a U, the gap in r²SCAN of a compound with moments on an open d shell can be several times too narrow."], "on_the_method": {"known_error": "None applies, since it gives no value."}}, "run_times": {"this_property": ["The learned potential PET-OMat, first guess at the structure, which DFT may not use (28 atoms): 7 s on 4 vCPUs (AMD EPYC).", "The learned potential PET-OMat, screening and relaxations of candidate slabs, 8 runs: from 17 s (at most 96 atoms) to 3.6 min (at most 200 atoms, 1 face) on 16 vCPUs, summing to 18 min.", "r²SCAN single point, 13 runs (spin-polarised): from 32 s (56 atoms, 6 k-points, cell with vacuum) to 6.7 min (84 atoms, 40 k-points, cell with vacuum) on 16 vCPUs (AMD EPYC), summing to 46 min.", "r²SCAN single point, 5 runs (28 atoms, spin-polarised): from 36 s (3×3×3 k-mesh) to 76 s (36 k-points) on 4 vCPUs (AMD EPYC), summing to 5.0 min.", "r²SCAN single point, 4 runs (spin-polarised, cell with vacuum): from 11 min (140 atoms, 30 k-points) to 15 min (140 atoms, 32 k-points) on 32 vCPUs (Intel Xeon), summing to 52 min.", "r²SCAN single point (28 atoms, 448 k-points, spin-polarised): 8.9 min on 4 vCPUs (Intel Xeon Platinum 8259CL).", "r²SCAN single point, 2 runs (28 atoms, spin-polarised): 29 s (60 k-points) and 2.4 min (480 k-points) on 16 vCPUs (AMD EPYC).", "r²SCAN single point (28 atoms, 512 k-points, spin-polarised): 8 s on one H100 GPU.", "r²SCAN relaxation in a fixed cell, 2 runs (spin-polarised, cell with vacuum, 5 steps): 76 s (56 atoms, 6 k-points) and 3.3 min (84 atoms, 12 k-points) on 16 vCPUs (AMD EPYC).", "r²SCAN single point with band energies (84 atoms, 12 k-points, bands at 14 k-points, spin-polarised, cell with vacuum): 2.9 min on 16 vCPUs (AMD EPYC).", "r²SCAN single point with band energies (28 atoms, 18 k-points, bands at 1 k-point, spin-polarised): 32 s on 4 vCPUs (AMD EPYC).", "HSE06 single point with band energies (28 atoms, 18 k-points, bands at 1 k-point, spin-polarised): 69 s on 16 vCPUs (AMD EPYC).", "HSE06 single point (56 atoms, 6 k-points, spin-polarised, cell with vacuum): 7.0 min on 16 vCPUs (AMD EPYC).", "Together these used 51 vCPU-hours and 8 s of an H100.", "These runs were for 7 cuts of its faces together."]}}